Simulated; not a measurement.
{"formula": "Fe3AlC", "space_group": "R-3m", "property": "pair of antisites", "of": {"defect": "Al and Fe on each other's sites", "charge": 0}, "method": {"name": "r²SCAN supercell, relaxed in a fixed cell", "program": "dft", "known_error": "It wasn't checked against measurement; in our tests larger cells changed it by up to 0.52 eV, and may change it by more where the two atoms aren't neighbours or leave their sites."}, "notes": ["Two nearby atoms of unlike elements, from among Al and Fe, were exchanged in an antiferromagnetic supercell of 60 atoms that repeats every 9.3 Å, and all atoms were relaxed in the fixed cell.", "The remaining notes are on the crystal's structure and ground state.", "r²SCAN puts the magnetic metals Cr, Fe and Co too low in energy beside many of their compounds, so one that has been made can seem unstable, most of all where that element is among its competing phases.", "r²SCAN can give a metal moments that are too large, or that the real one lacks, and can choose the wrong order."], "structure": {"cell": {"a": 5.303, "c": 6.837}, "sites": [["Fe", "9d", 0.5, 0, 0.5], ["Al", "3b", 0, 0, 0.5], ["C", "3a", 0, 0, 0]], "relaxed_in": "r²SCAN", "starting_structure": "a calculated one from the Materials Project"}, "values": {"energy_to_exchange_two_nearby_atoms_eV": 1.61}, "ground_state": {"method": "r²SCAN", "program": "dft", "energy_above_hull_meV_per_atom": 118, "magnetic_order": "antiferromagnetic"}, "notes_on_the_results": {"notes": ["The cheapest pair is Al–Fe (2.65 Å), whose exchange takes 1.61 eV.", "The mean distance to the atoms that were nearest to each site goes from 2.70 to 2.69 Å with Fe on Al's site (11 Fe and 1 Al, which end at 2.60 to 2.75 Å) and from 1.91 to 1.98 Å with Al on Fe's site (2 C).", "The exchanged atoms' moments: Fe +3.2 μB, against −2.1 on its own site. Each is counted in a sphere whose size follows the atom's shortest bond, so part of a change can come from that. It has a net moment of 5.90 μB.", "A learned potential (PET-OMat) gave DFT its first guesses, and found no other low minimum by pushing the atoms around this pair, leaving aside any in which it goes back. Also relaxed: Al–Fe (2.75 Å), 0.20 eV higher. That comparison is only on the relaxation's coarser k-points.", "The remaining notes are on the crystal's structure and ground state.", "The crystal's relaxation began in space group Pm-3m with 5 atoms in the primitive cell, and didn't keep that symmetry."]}, "run_times": {"this_property": ["The learned potential PET-OMat, relaxations of a supercell with an antisite pair (60 atoms, 2 defect positions): 40 s on 16 vCPUs (AMD EPYC).", "r²SCAN relaxation in a fixed cell, 4 runs (60 atoms, 3×3×3 k-mesh, spin-polarised): from 2.3 min to 2.8 min (both of those: 5 steps) on 16 vCPUs (AMD EPYC), summing to 10 min.", "r²SCAN single point, 4 runs (spin-polarised): from 76 s (60 atoms, 3×3×3 k-mesh) to 9.9 min (60 atoms, 252 k-points) on 16 vCPUs (AMD EPYC), summing to 14 min.", "r²SCAN single point (10 atoms, 162 k-points, spin-polarised): 23 s on 4 vCPUs (AMD EPYC).", "Together these used 6.7 vCPU-hours.", "Its runs, timed or not, include those on the perfect crystal."]}}